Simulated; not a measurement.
{"step": "Zn(C2H5)* + MoO2F2* → Zn(C2H5)F* + MoO2F*", "face": "Mo(110)", "about": "Part of a network of reactions for the thermal atomic layer deposition of Mo on itself. The slab was cut from the crystal at rev-vdW-DF2's lattice (a = 3.149 Å), and is 6.7 Å thick, with its lowest 50% of atoms held. In rev-vdW-DF2's tests of this slab with Cl, CO and an adatom, a finer k-mesh than the energies' moved an energy of adsorption by up to 0.03 eV (1.5%), a wider cell (where the site was the same) by 0.02 eV (0.8%), and more held layers by 0.02 eV (0.9%), where the percentages are of those energies' mean size. ", "method": "Plane-wave PAW DFT in our DFT code. rev-vdW-DF2 made the structures and vibrations, from starts that learned potentials proposed, and r²SCAN+rVV10, optB88-vdW and RPBE are single points on those structures. optB88-vdW is close kin to rev-vdW-DF2, so their agreement shows little, and RPBE has no dispersion, so it binds large fragments too weakly. A star marks what is adsorbed. Each fragment is alone in its cell on a clean face, where a film that grows is crowded and rough. Energies are electronic, with no zero-point energy unless they say so. The slab is Mo64, with its lowest 32 atoms held, in a cell of 1.12 nm² by 25 Å, with a dipole correction. Its k-mesh is 2×2 shifted for structures and 3×3 for energies, which are extrapolated from a Gaussian smearing of 0.2 eV. Each energy had a search for lower electronic states. rev-vdW-DF2's also tested for a magnet, and the other methods have spin only where it found one. Wavenumbers are with the slab held still, so by the reduced mass the stretch of a bond to one of its atoms is too low, by up to about half where that atom is much the lighter. Reactants and products are each at their lowest found, and apart, from runs that aren't among those timed here. For a metal complex that any cycle doses, a whole silane, H2, O2, O3 and N2O, that is only among the forms in which it lands from the gas. Atoms count as bonded within 1.22 times the sum of their covalent radii plus 0.1 Å, and hollows of different stacking aren't told apart.", "search": "The learned potential PET-MAD began 36 scans and 80 guesses with the bonds half made, and refined the lowest, which it also tried at 24 other places. Another learned potential climbed from 32 copies of the lowest tops. DFT tried 1 of the lowest paths, and a lower one may exist. Moves between sites and conformers are taken to be faster than the step. One calculator jumped between all these structures, which is the likely cause of any warning on its trajectory's energy.", "known_errors": ["Against 15 barriers of small molecules on Ru, Rh, Ir and NiAl, derived from measurements (three are those of functionals that match molecular beams, one of them RPBE), the mean absolute error was 0.41 eV (46% of the mean size) in rev-vdW-DF2, 0.50 (55%) in r²SCAN+rVV10, 0.35 (39%) in optB88-vdW and 0.16 (18%) in RPBE. On average rev-vdW-DF2 put the 7 from the gas 0.56 eV (77%) too low, the 5 splittings on the surface 0.29 eV (31%) too low and the 3 recombinations 0.28 eV (22%) too high. In rev-vdW-DF2, 29 differences between them of over 0.2 eV (0.87 on average) were 58% off, and 86% had the right sign. So rev-vdW-DF2 missed our pass mark (0.2 eV and 25%, with differences under 50% off and 85% right in sign). RPBE met it. Trends between faces are barely tested. No measured case had a halogen, a precursor or a large ligand, or was on Mo or a silicide.", "In all 26 whole reactions that were checked against tabulated enthalpies (of metal halides, carbonyls and RuO₄), all four methods put the way from the gaseous precursor to the film too far uphill, by a mean 1.6 to 1.9 eV a molecule (47% to 57% of the mean size). Their spread doesn't show this error, and how it's shared among the steps is unknown.", "A random 162 steps were searched again on PET-MAD alone, about three times as hard and from another seed. In rev-vdW-DF2 its top was over 0.1 eV lower (about 14% of a typical barrier) in 24, and that much higher in 11. Only 10 of the lower ones were converged saddles that lead to the products, and those were at most 0.5 eV lower.", "As a test of the program alone, VASP made r²SCAN+rVV10 single points on the same structures for 1099 steps of smaller fragments without spin. Its barriers differed from our DFT code's by a mean 0.004 eV (0.6% of their mean size), and by at most 0.03."], "outcome": "On the lowest proposed path DFT couldn't converge this step's saddle, so the barrier is only an estimate, which may be too high or too low. The top is no stationary point: DFT relaxed it with its reacting coordinates held where PET-MAD's path was highest, and with springs on any other bond within the adsorbate that was about to part. ", "reaction_energy_eV": {"rev-vdW-DF2": 0.16, "r²SCAN+rVV10": 0.04, "optB88-vdW": 0.21, "RPBE": 0.75, "range": "0.71 eV, 245% of their mean size (0.17 eV without RPBE)", "signs": "agree"}, "in_rev-vdW-DF2": {"apart": {"Zn(C2H5)*": "Zn to 3 Mo", "MoO2F2*": "Mo to 4 Mo; O to 3 Mo (×2)", "MoO2F*": "Mo to 4 Mo; O to 3 Mo (×2)", "Zn(C2H5)F*": "Zn to 4 Mo; C to 1 Mo; H to 1 Mo; F to 1 Mo"}, "at_the_top": {"bonds_to_the_slab_Å": {"Zn1–Mo(s)": [2.8, 2.85, 2.9], "Mo9–Mo(s)": [2.46, 2.66, 2.68, 3.2], "F11–Mo(s)": [2.16], "O12–Mo(s)": [2.04, 2.1, 2.14], "O13–Mo(s)": [2.1, 2.15, 2.15]}, "own_bonds_Å": {"Zn1–C2": 1.99, "C2–C5": 1.53, "Mo9–F10": 1.88, "Zn1–F11": 2.21, "Mo9–F11": 2.56, "Mo9–O12": 2.4, "Mo9–O13": 2.03}, "bader_charge_e": -2.2, "bader_charges_e": {"Zn1": 0.43, "C2": -0.25, "C5": 0.04, "Mo9": 1.17, "F10": -0.62, "F11": -0.73, "O12": -1.09, "O13": -1.11}, "work_function_eV": {"clean": 4.84, "with_it": 5.1}, "d_band_centre_of_the_bonded_atoms_when_clean_eV": -0.21, "largest_move_of_a_slab_atom_Å": 0.17, "wavenumbers_cm-1": "126i 24 40 44 54 62 77 109 115 122 144 178 202 211 217 229 325 344 365 447 462 474 477 593 625 881 915 985 1099 1202 1356 1398 1434 1439 2910 2942 2961 2971 2998", "structure_Å": "Zn1 0.00 0.00 2.32; C2 0.77 0.20 4.14; H3 0.61 -0.76 4.65; H4 0.13 0.95 4.64; C5 2.24 0.61 4.13; H6 2.41 1.56 3.61; H7 2.63 0.73 5.16; H8 2.87 -0.15 3.64; Mo9 -3.94 2.52 1.98; F10 -4.61 1.91 3.63; F11 -2.06 0.78 2.17; O12 -6.26 2.50 1.35; O13 -2.14 3.24 1.37; Mo(s) -1.44 -1.03 0.02; Mo(s) 0.52 1.54 -0.03; Mo(s) 1.29 -1.00 0.04; Mo(s) -2.32 1.48 0.14; Mo(s) -3.38 4.24 0.01; Mo(s) -5.00 1.47 0.02; Mo(s) -6.01 4.13 0.14; Mo(s) -7.75 1.57 0.14; Mo(s) -0.58 4.04 0.12"}}, "notes": ["In RPBE the top lies below the reactants or the products, so the barrier is only the rise to the higher of those."], "run_times": ["a search for a fragment's poses with the learned potential PET-MAD (72 atoms): 398 s on 16 vCPUs (AMD EPYC).", "a search for a step's saddles with the learned potential PET-MAD (77 atoms): 3,326 s on 16 vCPUs (Intel Xeon).", "rev-vdW-DF2 search for a saddle and its ends in our DFT code, with the learned potential PET-MAD choosing the steps (77 atoms): 1,226 s on 16 vCPUs (AMD EPYC).", "rev-vdW-DF2 relaxation of a slab in our DFT code (64 atoms): 29 s on 16 vCPUs (AMD EPYC).", "rev-vdW-DF2 single point on a slab in our DFT code, with a search for lower electronic states, 3 runs (64 to 77 atoms): 20 to 1,044 s each on 16 vCPUs (AMD EPYC, Intel Xeon).", "r²SCAN+rVV10 single point on a slab in our DFT code, with a search for lower electronic states, 2 runs (64 to 77 atoms): 166 to 288 s each on 16 vCPUs (AMD EPYC, Intel Xeon).", "optB88-vdW single point on a slab in our DFT code, with a search for lower electronic states, 2 runs (64 to 77 atoms): 41 to 201 s each on 16 vCPUs (AMD EPYC, Intel Xeon).", "RPBE single point on a slab in our DFT code, with a search for lower electronic states, 2 runs (64 to 77 atoms): 45 to 61 s each on 16 vCPUs (AMD EPYC).", "searches for saddles and their ends with a learned potential, and not DFT (77 atoms): 10 s on one shared H100.", "rev-vdW-DF2 force constants of an adsorbate by finite differences in our DFT code, 3 runs (77 atoms): 517 to 1,229 s each on 16 vCPUs (Intel Xeon)."]}